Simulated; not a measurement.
{"material": "amorphous Zn₃₀Sn₂₈In₂₄Ga₁₈ oxide", "nominal_atomic_percent": {"Ga": 7.23, "In": 9.64, "O": 59.84, "Sn": 11.24, "Zn": 12.05}, "how_its_cells_were_made": "The learned potential PET-MAD-S 1.6 cooled 6 melts of about 99 atoms (starting temperature 3400 to 3900 K) at 75 to 86 K/ps, with its pressure corrected to DFT's, to 45% of their starting temperature, and then to 300 K in a few ps. VASP, in r²SCAN+rVV10 without spin, then relaxed each glass's atoms and volume at 0 K. Springs kept the hot anions from pairing. So fast a quench leaves more disorder than a real glass has, and the composition may really crystallise or unmix.", "cell": "Number 2 of 6. One cell's values scatter about the glass's.", "atoms_in_the_cell": {"Ga": 8, "In": 10, "O": 61, "Sn": 11, "Zn": 12}, "structure": {"method": "A learned potential's quench, last relaxed in r²SCAN+rVV10 by our DFT code.", "cubic_cell_side_angstrom": 10.802, "positions_angstrom": {"Ga": [[1.07, 4.32, 3.35], [4.81, 7.78, 7.69], [6.26, 4.0, 3.06], [9.09, 4.05, 3.34], [7.95, 0.77, 3.15], [0.07, 1.18, 3.09], [2.0, 1.05, 0.69], [10.05, 6.54, 1.34]], "In": [[4.22, 9.71, 0.14], [4.62, 0.75, 3.48], [9.79, 8.65, 4.41], [1.77, 7.29, 6.24], [7.63, 7.49, 9.99], [7.36, 9.13, 1.92], [0.25, 3.73, 10.72], [7.22, 5.97, 6.23], [10.43, 6.14, 8.71], [2.24, 2.38, 5.36]], "O": [[4.28, 3.46, 9.54], [3.79, 5.96, 8.01], [5.6, 7.35, 5.88], [6.34, 6.74, 8.38], [8.93, 5.35, 7.25], [5.25, 9.88, 4.77], [0.48, 1.54, 10.15], [5.03, 5.33, 2.81], [9.43, 5.53, 10.54], [1.32, 2.48, 3.36], [0.87, 5.55, 6.98], [8.02, 9.69, 3.85], [9.24, 2.19, 3.1], [6.31, 0.42, 2.29], [1.41, 5.25, 9.7], [7.56, 1.13, 4.97], [3.28, 8.54, 6.78], [3.78, 0.68, 1.48], [6.03, 7.81, 2.89], [6.09, 8.63, 0.27], [8.69, 0.01, 1.52], [0.91, 7.41, 0.66], [3.58, 8.16, 1.66], [6.59, 5.93, 0.15], [7.08, 3.9, 9.35], [10.34, 4.67, 4.52], [2.3, 4.4, 4.92], [8.52, 10.03, 6.72], [8.11, 1.01, 9.2], [5.65, 1.53, 7.17], [0.21, 2.34, 5.95], [5.16, 0.63, 9.85], [7.89, 4.92, 2.28], [9.13, 2.8, 0.23], [0.1, 8.49, 6.11], [4.06, 5.86, 0.02], [1.0, 8.04, 8.54], [6.26, 3.16, 1.35], [2.53, 2.79, 7.51], [0.65, 0.18, 1.67], [3.1, 0.65, 4.84], [8.71, 7.77, 1.05], [2.81, 7.29, 4.29], [5.94, 9.41, 7.48], [10.75, 0.28, 7.48], [7.47, 4.19, 4.61], [0.0, 7.42, 3.07], [9.96, 9.77, 9.93], [8.54, 2.65, 6.71], [8.2, 7.58, 5.35], [5.3, 2.71, 4.18], [2.24, 10.25, 10.45], [3.06, 0.28, 7.81], [2.31, 5.36, 2.35], [10.37, 0.02, 4.43], [5.92, 4.37, 6.86], [10.46, 3.49, 8.47], [9.01, 7.69, 8.5], [10.55, 4.72, 1.96], [3.88, 8.31, 9.37], [2.09, 2.91, 0.7]], "Sn": [[4.14, 1.8, 8.45], [6.94, 9.13, 5.68], [5.23, 6.82, 1.36], [9.45, 0.77, 10.66], [1.93, 7.32, 2.43], [6.6, 2.74, 5.83], [10.15, 9.22, 7.92], [5.43, 4.99, 8.83], [10.22, 4.11, 6.47], [9.46, 0.92, 6.01], [7.74, 4.27, 0.39]], "Zn": [[5.56, 1.53, 0.73], [2.62, 6.84, 9.81], [8.53, 2.86, 8.66], [3.26, 4.29, 0.55], [6.65, 0.1, 8.43], [2.35, 4.64, 8.02], [0.63, 9.29, 0.27], [4.66, 8.01, 4.26], [2.43, 9.44, 8.56], [0.87, 1.8, 8.23], [3.63, 5.28, 4.01], [3.91, 10.32, 6.21]]}}, "density": {"method": "The volume that VASP's r²SCAN+rVV10 gave after the learned potential's quench.", "known_error": "It was 4% from the measured density (root mean square) in 45 oxide glasses and dense films.", "g_per_cm3": 6.29}, "thermal_conductivity": {"method": "Calculated by the harmonic theory of Allen and Feldman, in r²SCAN+rVV10 without spin, by our plane-wave PAW DFT code. That relaxed the cell's atoms again at its volume, to 0.003 eV/Å, and found its force constants by perturbation theory, at 500 eV and Γ. They were interpolated to 4×4×4 wavevectors, with the long-ranged forces of the Born charges. A mode's diffusivity sums its couplings to the others by the heat flux, and we gave that sum's delta function a Gaussian's standard deviation of 1 meV, which is four spacings of the lower half of the modes. The modes have Bose–Einstein statistics, and the structure is frozen at every temperature. Anharmonicity, the long free paths of sound waves, any electrons' heat and a film's interfaces are left out.", "known_error": "It usually reads low, and it failed its check on films. For about 55 bulk oxide glasses at room temperature, it gave a median 0.8 of the measured value, and 0.65 to 1.1 for eight in ten. About a quarter of those were measured as diffusivities, which we multiplied by our own heat capacities. For 19 oxide and nitride films the median was 0.8 too, but that range was 0.5 to 1.6, and it predicted the changes between one laboratory's films no better than assuming none. In–Zn and In–Ga–Zn oxides read 0.45 to 0.75, and no oxide of Hf or Zr could be checked. Other temperatures are nearly unchecked, and the cold values can be much lower still, as Si₃N₄'s was at 100 K.", "cautions": ["Some of these results are doubtful; see the notes after them."], "at_300_k_w_per_m_k": 0.841, "along_x_y_and_z_at_300_k_w_per_m_k": [0.866, 0.832, 0.825], "by_temperature_w_per_m_k": {"100 K": 0.463, "150 K": 0.614, "200 K": 0.719, "250 K": 0.791, "300 K": 0.841, "400 K": 0.901, "500 K": 0.934, "600 K": 0.953}, "notes_on_the_results": {"cautions": ["In this cell, some interpolated modes away from Γ are imaginary, and are left out."]}}, "dielectric_response": {"method": "Perturbation theory in r²SCAN+rVV10 by our DFT code, on a shifted 2×2×2 mesh, with the ions' part from the harmonic modes at Γ. One soft mode can dominate that part in a cell.", "known_error": "These weren't themselves checked against measurements. In 356 oxide cells both constants were a median 2% above those of a method in VASP, whose static constant erred by about 25% against measured oxides. That one was 1.6 to 1.8 times too high for five of nine films with much La or Zr, and only 0.4 to 0.6 of the four highest measured constants, those of Nb₂O₅, SrTa₂O₆, LaLuO₃ and a bismuth borate.", "electronic_dielectric_constant": 4.21, "static_dielectric_constant": 18.7, "mean_born_charges_e": {"Ga": 3.05, "In": 3.32, "O": -2.08, "Sn": 3.97, "Zn": 2.15}}, "run_times": ["r²SCAN+rVV10 relaxation, perturbation theory with a field and Allen–Feldman sums in our DFT code (102 atoms): 730 s on 16 vCPUs (AMD EPYC)."]}